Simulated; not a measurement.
{"formula": "RhTaO4", "space_group": "I4_1md", "property": "band gap under pressure", "method": {"name": "r²SCAN, from cells of slightly less and more volume with the shape and atoms relaxed, at 0 K", "program": "dft", "known_error": "In our tests of r²SCAN on nine mostly stiff crystals without moments, the gap's dE/d ln V was on average 1.0 eV from the measured one and its dE/dP 7 meV per GPa, though a soft crystal's error per GPa can be many times that."}, "notes": ["The slopes leave out spin–orbit coupling, which can change them.", "The remaining notes are on the crystal's structure and ground state.", "In our tests on compounds of Rh, Ir, Pd, Pt or Au with oxygen or a halogen, the gap in r²SCAN was typically 30 to 50% narrower than HSE06's, which may itself be too wide."], "caution": "The crystal's structure or ground state is in some doubt; see the notes after the results.", "structure": {"cell": {"a": 6.681, "c": 6.031}, "sites": [["Rh", "4a", 0, 0, 0], ["Ta", "4a", 0, 0, 0.4871], ["O", "8b", 0, 0.1972, 0.7416], ["O", "8b", 0, 0.2016, 0.2599]], "relaxed_in": "r²SCAN", "starting_structure": "a calculated one from the Materials Project"}, "values": {"gap_slope_with_pressure_meV_per_GPa": 6.8, "gap_slope_with_log_volume_eV": -1.69, "least_direct_gap_slope_with_log_volume_eV": -1.52, "hydrostatic_bulk_modulus_GPa": 250}, "ground_state": {"method": "r²SCAN", "program": "dft", "energy_above_hull_meV_per_atom": 12, "band_gap_eV": 1.34, "band_gap_with_spin_orbit_eV": 1.32, "magnetic_order": "none"}, "notes_on_the_results": {"notes": ["With 2% less and more volume (steps of 0.02 in ln V), and the shape and atoms relaxed, the pressure changes by +5.24 and −4.75 GPa, which is a bulk modulus of 250 GPa. Each 1% of volume changes a by 0.35% and c by 0.30%.", "The r²SCAN gap changes by +33 meV when squeezed and by −35 meV when stretched, so dE/d ln V is −1.69 eV and dE/dP is 6.8 meV per GPa.", "The least direct gap changes by +29 meV when squeezed and by −32 meV when stretched, so its dE/d ln V is −1.52 eV and its dE/dP is 6.1 meV per GPa.", "The remaining notes are on the crystal's structure and ground state.", "The crystal lies 12 meV per atom above another structure of this formula, one from our own calculations in space group P-42_1m."]}, "run_times": {"this_property": ["r²SCAN relaxation in a fixed cell, 5 runs (12 atoms, 256 k-points): from 7 s (1 step) to 12 s (5 steps) on 16 vCPUs (AMD EPYC), summing to 46 s.", "r²SCAN single point with band energies, 3 runs (12 atoms, 4×4×4 k-mesh, bands at 41 k-points): 12 to 15 s each on 4 vCPUs (AMD EPYC), summing to 39 s.", "Together these used 15 vCPU-minutes."]}}